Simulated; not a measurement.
{"formula": "ZnSe", "space_group": "F-43m", "property": "relaxed structure and ground state", "method": {"name": "AM05", "program": "VASP 6.6.1", "in_general": "The crystal is relaxed with density functional theory in VASP, a plane-wave PAW code, using AM05, a GGA functional, with spin. DFT starts from a learned potential's guess (PET-MAD or PET-OMat) where that lies near the starting structure, and from the starting structure too where the guess goes far. A few collinear magnetic orders are tried wherever a moment survives, and the relaxation keeps the starting symmetry unless such an order lowers it. All this is at 0 K, for perfectly ordered crystals, without zero-point energy, spin–orbit coupling, a Hubbard U or long-range dispersion forces. VASP gives the energies, forces and stresses, and our own optimiser moves the atoms and the cell, with the stress corrected for the finite cutoff."}, "structure": {"cell": {"a": 5.654}, "sites": [["Zn", "4a", 0, 0, 0], ["Se", "4c", 0.25, 0.25, 0.25]], "relaxed_in": "AM05", "starting_structure": "a measured one from the Crystallography Open Database", "before_relaxation": {"space_group": "F-43m", "cell": {"a": 5.668}, "sites": [["Zn", "4a", 0, 0, 0], ["Se", "4c", 0.25, 0.25, 0.25]]}}, "values": {"volume_Å3_per_atom": 22.6, "density_g_per_cm3": 5.3, "formation_energy_eV_per_atom": -0.674, "band_gap_eV": 1.29, "least_direct_gap_eV": 1.29, "magnetic_order": "none"}, "measured": ["Measured at an unlisted temperature: a = 5.668 Å (Wyckoff, Crystal Structures, volume 1, 1963; COD 9008857). The relaxed volume is 0.7% smaller."], "notes_on_the_results": {"notes": ["Relaxed ZnSe: space group F-43m, 2 atoms in the primitive cell, 22.60 Å³ per atom, 5.30 g/cm³", "Neighbours: Zn has 4 Se at 2.45 Å [ZnSe₄ tetrahedron]. Se has 4 Zn at 2.45 Å. The shortest Zn–Zn distance is 4.00 Å.", "Formation energy: −0.674 eV per atom, from hcp Zn (space group P6_3/mmc) and trigonal Se (space group P3_121).", "Magnetism: no moments survive from a start with parallel spins.", "Band gap (AM05): 1.29 eV, direct, at Γ."]}, "run_times": {"this_calculation": ["VASP, AM05 single point, 2 runs (2 atoms): 8 s (5×5×5 k-mesh, spin-polarised, light settings) and 10 s (432 k-points) on 16 vCPUs (AMD EPYC).", "The learned potential PET-OMat, finite-difference Hessian to precondition DFT's relaxation (2 atoms): 11 s on 4 vCPUs (AMD EPYC).", "VASP, AM05 relaxation (2 atoms, 5×5×5 k-mesh, 3 steps): 11 s on 16 vCPUs (AMD EPYC).", "VASP, AM05 single point with band energies (2 atoms, 6×6×6 k-mesh, bands at 70 k-points): 12 s on 16 vCPUs (AMD EPYC).", "Together these used 12 vCPU-minutes."]}}